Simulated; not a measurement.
{"series": "N2* → 2 N* on Rh(211)", "what_changes": "the layer that covers the face", "about": "These values are gathered from the members' own records, and the series may have further members that aren't given here. A pair of members is compared in the methods that have both. The methods disagree on it if two put it in opposite orders, each by more than any stated margin, and it's otherwise too close to tell if one is within that margin. Signs are counted likewise. A percentage is null where the mean size is within the margin. Agreement between methods doesn't show that they're right.", "quantities": [{"quantity": "the top above the free molecule, in eV", "methods_and_checks": ["Plane-wave PAW DFT. rev-vdW-DF2 made the structures and vibrations, from starts that learned potentials proposed, and r²SCAN+rVV10, optB88-vdW and RPBE are single points on those structures. optB88-vdW is close kin to rev-vdW-DF2, so their agreement shows little. RPBE has no dispersion, so it binds large fragments too weakly, to the slab and to each other. A star marks what is adsorbed. Energies are electronic, with no zero-point energy unless they say so. PET-MAD ran with D3 dispersion. A covered cell keeps its whole layer, and no barrier to getting through that is counted. Against 15 barriers of small molecules on Ru, Rh, Ir and NiAl, derived from measurements (three are those of functionals that match molecular beams, one of them RPBE), the mean absolute error was 0.41 eV (46% of the mean size) in rev-vdW-DF2, 0.50 (55%) in r²SCAN+rVV10, 0.35 (39%) in optB88-vdW and 0.16 (18%) in RPBE. On average rev-vdW-DF2 put the 7 from the gas 0.56 eV (77%) too low, the 5 splittings on the surface 0.29 eV (31%) too low and the 3 recombinations 0.28 eV (22%) too high. In rev-vdW-DF2, 29 differences between them of over 0.2 eV (0.87 on average) were 58% off, and 86% had the right sign. So rev-vdW-DF2 missed our pass mark (0.2 eV and 25%, with differences under 50% off and 85% right in sign). RPBE met it. Trends between faces are barely tested. No measured case had a halogen, a precursor or a large ligand, or was on Mo or a silicide. That check is of clean faces. Among spectators only two values were checked, water's binding among O on Ru and CO's barrier to burning among O on Rh (with 0.44 of a layer, against the measured 0.5), and the mean absolute error was 0.18 eV (20% of the mean size) in rev-vdW-DF2, 0.33 (37%) in r²SCAN+rVV10, 0.18 (21%) in optB88-vdW and 0.27 (30%) in RPBE. These are too few for a pass."], "members": [{"member": "none", "rev-vdW-DF2": 0.34, "r²SCAN+rVV10": 0.19, "optB88-vdW": 0.47, "RPBE": 1.23}, {"member": "NH*, 10 in the cell, or 9.4 a nm²", "note": "Its own record lists doubts. ", "rev-vdW-DF2": 2.48, "r²SCAN+rVV10": 2.42, "optB88-vdW": 2.58, "RPBE": 3.47}], "agreement": {"margin": 0.05, "all methods but RPBE": {"on_each_member's_sign": {"agree": 2, "disagree": 0}, "on_each_pair's_order": {"agree": 1, "disagree": 0}}, "all methods": {"on_each_member's_sign": {"agree": 2, "disagree": 0}, "on_each_pair's_order": {"agree": 1, "disagree": 0}}, "r²SCAN+rVV10 against rev-vdW-DF2": {"on_each_member's_sign": {"agree": 2, "disagree": 0}, "on_each_pair's_order": {"agree": 1, "disagree": 0}, "mean_difference": -0.105, "mean_absolute_difference_as_percent_of_the_mean_size": 7.4, "mean_absolute_difference_in_changes_between_members_as_percent_of_their_mean_size": 4.2}, "optB88-vdW against rev-vdW-DF2": {"on_each_member's_sign": {"agree": 2, "disagree": 0}, "on_each_pair's_order": {"agree": 1, "disagree": 0}, "mean_difference": 0.115, "mean_absolute_difference_as_percent_of_the_mean_size": 8.2, "mean_absolute_difference_in_changes_between_members_as_percent_of_their_mean_size": 1.4}, "RPBE against rev-vdW-DF2": {"on_each_member's_sign": {"agree": 2, "disagree": 0}, "on_each_pair's_order": {"agree": 1, "disagree": 0}, "mean_difference": 0.94, "mean_absolute_difference_as_percent_of_the_mean_size": 66.7, "mean_absolute_difference_in_changes_between_members_as_percent_of_their_mean_size": 4.7}}}]}